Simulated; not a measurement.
{"formula": "Co3RuSb8", "space_group": "P2/m", "property": "Mössbauer parameters", "of": {"nucleus": "99Ru"}, "method": {"name": "r²SCAN", "program": "dft", "known_error": "In our tests its isomer shifts missed 11 measured ones by 0.06 mm/s on average, of a range of 1.9."}, "notes": ["The parameters are for atoms at rest. Velocities are for the γ ray of 89.4 keV. The coupling is eQVzz, for the excited level's tabulated quadrupole moment Q of +231 mb (Stone, IAEA, INDC(NDS)-0833, 2021).", "The isomer shift is against Ru metal, from the density at the nucleus by a straight line that is fitted to the measured shifts of 11 sites. Four of those are complex ions, which we calculated in salts of our own choice. We haven't compared this nucleus's calculated couplings with measured ones.", "Spin–orbit coupling is left out, which can move the gradients at and beside Sb. In our tests it moved some heavy elements' by next to nothing, and Bi's in Bi₂Se₃ by over half.", "The remaining notes are on the crystal's structure and ground state.", "r²SCAN puts the magnetic metals Cr, Fe and Co too low in energy beside many of their compounds, so one that has been made can seem unstable, most of all where that element is among its competing phases."], "structure": {"cell": {"a": 5.701, "b": 3.324, "c": 12.951, "beta": 90.1}, "sites": [["Co", "1a", 0, 0, 0], ["Co", "2n", 0.4975, 0.5, 0.7542], ["Ru", "1c", 0, 0, 0.5], ["Sb", "2m", 0.199, 0, 0.1771], ["Sb", "2m", 0.1991, 0, 0.6847], ["Sb", "2n", 0.3011, 0.5, 0.9307], ["Sb", "2n", 0.3178, 0.5, 0.4242]], "relaxed_in": "r²SCAN", "starting_structure": "a calculated one, made by putting other elements into a structure from the Materials Project or the Crystallography Open Database and relaxing it with the learned potential PET-OMat"}, "values": {"sites": {"Ru": {"isomer_shift_mm_per_s": -0.55, "quadrupole_coupling_mm_per_s": 1.28, "Vzz_1e21_V_per_m2": 16.6, "asymmetry": 0.68, "Vzz_axis": "along b"}}}, "ground_state": {"method": "r²SCAN", "program": "dft", "energy_above_hull_meV_per_atom": 43, "magnetic_order": "none"}, "notes_on_the_results": {"notes": ["By Löwdin's projections, Ru's d orbitals hold 7.58 electrons, and dxy + dx²−y² − (dxz + dyz)/2 − dz² is +0.24, with z along the axis of Vzz. These counts move charge from anions to cations, so they compare only between sites with like neighbours, and to about 0.03 electron. A positive imbalance makes Vzz more positive, but uneven p orbitals, which aren't counted, often outweigh it."]}, "run_times": {"this_property": ["r²SCAN single point with electric field gradients, 2 runs (12 atoms): 13 s (360 k-points) and 39 s (768 k-points) on 16 vCPUs.", "r²SCAN single point (12 atoms, 360 k-points): 32 s on 16 vCPUs (AMD EPYC).", "Together these used 22 vCPU-minutes."]}}